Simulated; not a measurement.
{"formula": "Fe2Co", "space_group": "P-3m1", "property": "plasma frequency and Fermi velocity", "method": {"name": "r²SCAN", "program": "The DFT code and BoltzTraP2 26.3.1", "known_error": "In our tests on 28 metals, its plasma frequencies missed the measured ones by 13% in the median and were mostly too high, most of all in the magnets Fe and FeSn, at 1.7 and 2.6 times the measured."}, "notes": ["BoltzTraP2 interpolated the bands from 14606 irreducible k-points. The sums over the Fermi surface are at 300 K, without spin–orbit coupling. The plasma frequency is Drude's, unscreened. All electrons are taken to have one mean free path λ, which isn't calculated. Correlations that make electrons heavier are left out.", "These are the figures of the magnetic order that is given, and can change much with that order.", "The remaining notes are on the crystal's structure and ground state.", "r²SCAN puts the magnetic metals Cr, Fe and Co too low in energy beside many of their compounds, so one that has been made can seem unstable, most of all where that element is among its competing phases.", "r²SCAN can give a metal moments that are too large, or that the real one lacks, and can choose the wrong order."], "structure": {"cell": {"a": 4.01, "c": 4.918}, "sites": [["Fe", "1a", 0, 0, 0], ["Fe", "1b", 0, 0, 0.5], ["Fe", "2d", "1/3", "2/3", 0.1673], ["Co", "2d", "1/3", "2/3", 0.667]], "relaxed_in": "r²SCAN", "starting_structure": "a calculated one from the Alexandria database"}, "values": {"plasma_frequency_eV": 6.1, "rms_fermi_velocity_1e5_m_per_s": 6.16, "resistivity_times_mean_free_path_1e-16_ohm_m2": 10.8, "lowest_plasma_frequency_eV": 6.09, "highest_plasma_frequency_eV": 6.12, "resistivity_times_mean_free_path_along_best_axis_1e-16_ohm_m2": 10.7, "resistivity_times_mean_free_path_along_worst_axis_1e-16_ohm_m2": 11.2, "spin_polarisation_of_current_percent": 79}, "ground_state": {"method": "r²SCAN", "program": "dft", "energy_above_hull_meV_per_atom": 6, "magnetic_order": "ferromagnetic"}, "notes_on_the_results": {"notes": ["The plasma frequency is 6.09 eV in the ab plane and 6.12 along c, with a root mean square of 6.10.", "The resistivity times λ is 10.7 × 10⁻¹⁶ Ω m² in the ab plane and 11.2 along c, with a harmonic mean of 10.8.", "The mean plasma frequency is 5.77 eV for the majority spin and 1.97 eV for the minority spin, which add in squares. In these sums the two spins have 0.13 and 0.30 states per eV and atom, with root-mean-square velocities of 10.6 and 2.38 × 10⁵ m/s. With one relaxation time, the current's spin polarisation is 79%, in favour of the majority spin."]}, "run_times": {"this_property": ["r²SCAN single point with band energies, 51 runs (6 atoms, 1,152 k-points, spin-polarised): from 10 s (bands at 131 k-points) to 22 s (bands at 548 k-points) on 16 vCPUs (AMD EPYC), summing to 14 min.", "BoltzTraP2, band interpolation and Boltzmann transport, 4 runs (6 atoms, 12 bands): from 22 s (131 irreducible k-points) to 59 s (2,206 irreducible k-points) on 4 vCPUs (AMD EPYC), summing to 2.2 min.", "BoltzTraP2, band interpolation and Boltzmann transport, 2 runs (6 atoms, 12 bands): 2.7 min (6,569 irreducible k-points) and 24 min (14,606 irreducible k-points) on 32 vCPUs (Intel Xeon).", "Together these used 18 vCPU-hours."]}}